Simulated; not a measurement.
{"formula": "Ca2Al2SiO7", "space_group": "P2_1", "property": "spin–orbit splittings at the band edges", "method": {"name": "r²SCAN with spin–orbit coupling", "program": "dft", "known_error": "In our tests on 11 semiconductors with no atom heavier than tellurium, r²SCAN's split-off energies were typically 5% under the measured ones (in Carrier and Wei, arXiv:cond-mat/0403409), while its gaps are usually too narrow, and its spin splittings have had only one test against measurement (Sakano et al., arXiv:1205.3005)."}, "notes": ["The bands, and so the gap, were made self-consistent with spin–orbit coupling, with no atom moved.", "Coordinates of k are in the reciprocal axes of the conventional cell.", "The remaining notes are on the crystal's structure and ground state.", "The gap in r²SCAN is typically 20 to 30% too narrow, by our tests."], "caution": "The crystal's structure or ground state is in some doubt; see the notes after the results.", "values": {"r²SCAN_gap_without_the_coupling_eV": 5.11, "r²SCAN_gap_with_the_coupling_eV": 5.11, "valence_top_at": "zone-boundary point k = (0.5, 0, 0)", "conduction_bottom_at": "Γ", "valence_spin_splitting_meV": 0, "valence_spin_splitting_coefficient_α_eV_Å": "under 0.05", "conduction_spin_splitting_meV": 0, "conduction_spin_splitting_coefficient_α_eV_Å": "under 0.05"}, "measured": ["Measured on Ca2Al2SiO7 (tetragonal, P-421m): optical gap 5.74 eV (powder, host absorption edge, undoped, diffuse reflectance)."], "structure": {"cell": {"a": 5.044, "b": 7.674, "c": 7.698, "beta": 90.76}, "sites": [["Ca", "2a", 0.0042, 0, 0.3974], ["Ca", "2a", 0.0213, 0.32, 0.0721], ["Al", "2a", 0.4626, 0.5251, 0.8938], ["Al", "2a", 0.4982, 0.6662, 0.256], ["Si", "2a", 0.4472, 0.8114, 0.6068], ["O", "2a", 0.1978, 0.0247, 0.1119], ["O", "2a", 0.236, 0.3097, 0.3968], ["O", "2a", 0.2996, 0.7491, 0.425], ["O", "2a", 0.3023, 0.3338, 0.8216], ["O", "2a", 0.3077, 0.5741, 0.0902], ["O", "2a", 0.3105, 0.0008, 0.6441], ["O", "2a", 0.3204, 0.6832, 0.7535]], "relaxed_in": "r²SCAN", "starting_structure": "a calculated one from the Alexandria database"}, "ground_state": {"method": "r²SCAN", "program": "dft", "energy_above_hull_meV_per_atom": 0, "magnetic_order": "none"}, "notes_on_the_results": {"notes": ["Without the coupling, neither edge is a threefold level that lies clear of the other bands, so no split-off energy is given.", "Spins at the valence edge: the band's two branches lie within 1 meV of each other. Near the zone-boundary point k = (0.5, 0, 0) they have no splitting that is linear in k, or one with a coefficient under 0.05 eV Å. The fit gives about 0.014, which is too small to be resolved here.", "Spins at the conduction edge: the band's two branches lie within 1 meV of each other. Near Γ they have no splitting that is linear in k, or one with a coefficient under 0.05 eV Å.", "The remaining notes are on the crystal's structure and ground state.", "Learned potentials relaxed some other structures of this formula and put them higher, and DFT didn't calculate them, so one may still be lower."]}, "run_times": {"this_property": ["r²SCAN+SOC single point with band energies (24 atoms, 45 k-points, with a search for the band edges over many further k-points): 85 s on 16 vCPUs (AMD EPYC)."]}}